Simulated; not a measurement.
{"formula": "CoRh2IrAl4", "space_group": "R-3m", "property": "relaxed structure and formation energy", "method": {"name": "r²SCAN", "program": "dft", "known_error": "On magnetic metals in our tests, it missed measured formation enthalpies by 0.08 eV per atom and volumes by 2% on average. Its competing phases and elements may have used any of our builds. Put on one zero, their energies agreed within 0.13 meV per atom in nine of ten, but about one magnetic run in fifty ended in another state."}, "notes": ["A learned potential took the relaxation's first steps, and DFT finished it. No distortion of lower symmetry was looked for, except any that an order of spins or orbitals brings, so the crystal may be unstable against one.", "The values with spin–orbit coupling rest on a further run, with no atom moved and the spins started along c. All the others leave it out.", "The hull is built from a list of measured and predicted phases of these elements, in the same method. Most of those were relaxed by a learned potential and then loosely by DFT, which in a few left the potential's cell as it was.", "In our tests the cohesive energies of 22 transition metals missed by 0.4 eV per atom on average, and a compound carries its elements' errors in proportion.", "The states at the Fermi level are averaged over about 0.1 eV.", "A label such as Al1 counts that element's sites, in the structure's order.", "Our list of phases has no other structure of this formula, so none was compared.", "r²SCAN puts the magnetic metals Cr, Fe and Co too low in energy beside many of their compounds, so one that has been made can seem unstable, most of all where that element is among its competing phases. In our tests, the formation energies of CoSb, Co₂P, Zr₂Co, HfCo₂, FeGe, FeSi and Cr₃Si lay about 0.1 to 0.2 eV per atom above measured ones, but those of Pt's alloys with Cr or Fe (CrPt₃, FePt, FePt₃ and Fe₃Pt) lay about as far below.", "r²SCAN can give a metal moments that are too large, or that the real one lacks, and can choose the wrong order."], "caution": "Some of these results are doubtful; see the notes after them.", "values": {"formation_energy_eV_per_atom": -0.969, "energy_above_hull_meV_per_atom": 22, "cohesive_energy_eV_per_atom": 5.61, "band_gap_eV": 0.0, "states_at_fermi_level_per_eV_per_atom": 0.28, "unenhanced_sommerfeld_coefficient_mJ_per_K2_per_mol_of_atoms": 0.66, "density_g_per_cm3": 9.06, "volume_Å3_per_atom": 12.94, "magnetic_order": "antiferromagnetic", "kind_of_order_is_decided_in_this_method": true, "net_moment_μB_per_formula_unit": 0.0, "formation_energy_with_spin_orbit_eV_per_atom": -0.96, "band_gap_with_spin_orbit_eV": 0.0, "states_at_fermi_level_with_spin_orbit_per_eV_per_atom": 0.29, "dimensions_of_bonding": 3, "is_polar": false, "nearest_neighbours_Å": {"Co–Al": 2.52, "Rh–Al": 2.52, "Ir–Al": 2.58}, "neighbours": {"Co": "8 Al (2 at 2.52 and 6 at 2.55 Å) and 6 Rh at 2.95 Å", "Rh": "8 Al at 2.52 to 2.62 Å, 3 Co at 2.95 Å and 3 Ir at 2.96 Å", "Ir": "8 Al (6 at 2.58 and 2 at 2.60 Å) and 6 Rh at 2.96 Å", "Al1": "1 Co at 2.52 Å, 4 Rh (3 at 2.55 and 1 at 2.62 Å), 3 Ir at 2.58 Å and 6 Al (3 at 2.95 and 3 at 3.01 Å)", "Al2": "4 Rh (1 at 2.52 and 3 at 2.57 Å), 3 Co at 2.55 Å, 1 Ir at 2.60 Å and 6 Al (3 at 2.91 and 3 at 2.95 Å)"}, "lowest_mixture_of_other_formulas": [{"formula": "RhAl", "space_group": "Pm-3m", "share_of_atoms": 0.5, "formation_energy_eV_per_atom": -1.167, "structure_is_from": "the Materials Project"}, {"formula": "CoIrAl2", "space_group": "Fm-3m", "share_of_atoms": 0.5, "formation_energy_eV_per_atom": -0.816, "structure_is_from": "the Materials Project"}], "energy_above_that_mixture_meV_per_atom": 22}, "structure": {"cell": {"a": 4.181, "c": 20.513}, "sites": [["Co", "3a", 0, 0, 0], ["Rh", "6c", 0, 0, 0.2505], ["Ir", "3b", 0, 0, 0.5], ["Al", "6c", 0, 0, 0.1229], ["Al", "6c", 0, 0, 0.3732]], "relaxed_in": "r²SCAN", "before_relaxation": {"source": "a calculated one from the Alexandria database", "space_group": "R-3m", "cell": {"a": 4.209, "c": 20.601}, "sites": [["Co", "3a", 0, 0, 0], ["Rh", "6c", 0, 0, 0.2509], ["Ir", "3b", 0, 0, 0.5], ["Al", "6c", 0, 0, 0.1225], ["Al", "6c", 0, 0, 0.373]]}}, "notes_on_the_results": {"notes": ["The formation energy is relative to ferromagnetic fcc Co (lower in r²SCAN than its usual form), fcc Rh, fcc Ir and fcc Al.", "In its magnetic order, a distortion strains the crystal by up to 0.2%, which is averaged out in the structure that is given.", "Its electrons could fill whole bands, but these overlap the next by at least 1.20 eV."]}, "run_times": {"relaxation_and_ground_state": ["The learned potential PET-OMat, first guess at the structure, which DFT may not use (8 atoms): 9 s on 4 vCPUs (AMD EPYC).", "r²SCAN single point, 7 runs: from 7 s (8 atoms, 338 k-points, light settings) to 27 s (8 atoms, 864 k-points, spin-polarised) on 4 vCPUs (AMD EPYC), summing to 1.7 min.", "r²SCAN single point, 5 runs (spin-polarised): from 11 s (16 atoms, 196 k-points, light settings) to 39 s (32 atoms, 128 k-points, light settings) on 16 vCPUs (AMD EPYC), summing to 90 s.", "r²SCAN relaxation, 2 runs (spin-polarised): 11 s (8 atoms, 392 k-points, 6 steps) and 20 s (16 atoms, 200 k-points, 4 steps) on 16 vCPUs (AMD EPYC).", "r²SCAN single point with band energies (16 atoms, 420 k-points, bands at 299 k-points, spin-polarised): 37 s on 16 vCPUs (AMD EPYC).", "r²SCAN single point with density of states (16 atoms, 96 k-points, 768-point k-mesh for the density of states, spin-polarised): 32 s on 16 vCPUs (AMD EPYC).", "r²SCAN+SOC single point with density of states (16 atoms, 96 k-points, 768-point k-mesh for the density of states): 1.9 min on 16 vCPUs (AMD EPYC).", "Together these used 88 vCPU-minutes."]}}